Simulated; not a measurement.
{"formula": "AlSbO3", "space_group": "P2_12_12_1", "property": "Bader charges", "method": {"name": "r²SCAN+rVV10, with Bader's analysis of the density", "program": "our DFT code", "known_error": "In our tests on over 100 crystals, our DFT code's and VASP's mean charges of an element differed by 0.01 e in the median, and by about 0.3 e at most, in perchlorates, where our DFT code's match a calculation with all the electrons."}, "notes": ["Sites are numbered by element in the order of the structure's list, and are given only where an element's atoms differ by 0.05 e or more.", "A Bader charge is not an oxidation state: in a salt it's usually smaller, and in an alloy it also counts how the atoms share the space.", "Our own script averages the atoms' charges, and gives any maximum of the density on a bond between two like atoms of a non-metal or metalloid to those atoms.", "The values leave out spin–orbit coupling.", "The remaining notes are on the crystal's structure and ground state.", "The gap in r²SCAN+rVV10 is typically 20 to 30% too narrow, by our tests."], "caution": "The crystal's structure or ground state is in some doubt; see the notes after the results.", "structure": {"cell": {"a": 5.025, "b": 5.39, "c": 11.163}, "sites": [["Al", "4a", 0.2439, 0.0819, 0.4885], ["Sb", "4a", 0.2455, 0.4346, 0.191], ["O", "4a", 0.0943, 0.651, 0.0495], ["O", "4a", 0.1058, 0.9607, 0.8482], ["O", "4a", 0.234, 0.1518, 0.0906]], "relaxed_in": "r²SCAN+rVV10", "starting_structure": "a calculated one from the Alexandria database"}, "values": {"mean_charges_e": {"Al": 2.57, "Sb": 1.98, "O": -1.52}, "charges_of_unlike_sites_e": {"O1": -1.6, "O2": -1.47, "O3": -1.48}, "mean_basin_volumes_Å3": {"Al": 3.6, "Sb": 21.3, "O": 16.9}}, "ground_state": {"method": "r²SCAN+rVV10", "program": "our DFT code", "energy_above_hull_meV_per_atom": 117, "magnetic_order": "none"}, "notes_on_the_results": {"notes": ["The remaining notes are on the crystal's structure and ground state.", "Another structure of this formula, one from Alexandria in space group R-3, lies 116 meV per atom below the crystal."]}, "run_times": {"this_property": ["Our DFT code, r²SCAN+rVV10 single point with Bader charges (20 atoms, 144 k-points): 21 s on 16 vCPUs (Intel Xeon)."]}}